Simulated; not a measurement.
{"formula": "C15H15NO6S", "space_group": "P-1", "property": "orbital make-up of the electronic states", "method": {"name": "r²SCAN+rVV10, with Löwdin's projections of the states", "program": "our DFT code", "known_error": "In our tests on 61 crystals, our DFT code and VASP agreed within 0.05 eV on a centre and 1 point on a share nine times in ten, but another choice of orbitals often changes a share by 10 to 60% of itself, and typically moves a centre by 0.1 eV, or by 0.3 for an early metal's d and 0.7 for a metal's p."}, "notes": ["Our DFT code projects the states on free atoms' orbitals, made orthogonal by Löwdin's method, and our own script averages over energy, so counts and shares are approximate.", "A shell's centre is the mean energy of the middle 80% of its filled states, over all its element's atoms, and its marks are the means around their 10% and 90% points. Its count includes its share of the bonds, so a formally empty shell has one too.", "Energies are from the valence-band top, and states are counted down to −12 eV. A shell may have gaps between its marks, so its centre is a mean and needn't be a level. Weight in a distant band can pull a mark far out, and the centre too.", "The shares of the highest filled and the lowest empty state are means over any states that are degenerate with them. Those within 0.3 eV can differ, since a flatter band nearby can outweigh that state.", "The rest of the states lies in shells that aren't named, such as most elements' outer s, or in no orbital, as between the atoms.", "The remaining notes are on the crystal's structure and ground state.", "In a crystal of molecules, the gap in r²SCAN+rVV10 was typically 35 to 45% narrower than by G₀W₀ in our tests."], "caution": "Some of these results are doubtful; see the notes after them.", "structure": {"cell": {"a": 7.616, "b": 9.731, "c": 11.293, "alpha": 67.11, "beta": 74.31, "gamma": 74.65}, "sites": [["C", "2i", 0.0112, 0.0313, 0.1588], ["C", "2i", 0.0196, 0.7946, 0.5993], ["C", "2i", 0.0453, 0.1631, 0.2838], ["C", "2i", 0.1261, 0.6786, 0.3688], ["C", "2i", 0.1745, 0.822, 0.5078], ["C", "2i", 0.238, 0.4843, 0.9323], ["C", "2i", 0.2339, 0.7632, 0.3986], ["C", "2i", 0.2626, 0.5924, 0.9752], ["C", "2i", 0.33, 0.4826, 0.8084], ["C", "2i", 0.3787, 0.6968, 0.8971], ["C", "2i", 0.4019, 0.8142, 0.9434], ["C", "2i", 0.4009, 0.8013, 0.3374], ["C", "2i", 0.4486, 0.5843, 0.7281], ["C", "2i", 0.4545, 0.8861, 0.4017], ["C", "2i", 0.4724, 0.6899, 0.7736], ["H", "2i", -0.0062, 0.1324, 0.0728], ["H", "2i", -0.0172, 0.7372, 0.3664], ["H", "2i", 0.0664, 0.2711, 0.4108], ["H", "2i", 0.0735, 0.0483, 0.8301], ["H", "2i", 0.1241, 0.5663, 0.4439], ["H", "2i", 0.1577, 0.9799, 0.1508], ["H", "2i", 0.1504, 0.402, 0.9941], ["H", "2i", 0.1892, 0.5956, 0.0711], ["H", "2i", 0.188, 0.6641, 0.2744], ["H", "2i", 0.3083, 0.9486, 0.5657], ["H", "2i", 0.3108, 0.81, 0.0371], ["H", "2i", 0.372, 0.9276, 0.872], ["H", "2i", 0.4362, 0.2302, 0.2869], ["H", "2i", 0.455, 0.2021, 0.046], ["H", "2i", 0.518, 0.5815, 0.6313], ["O", "2i", 0.0518, 0.9288, 0.7243], ["O", "2i", 0.1504, 0.2734, 0.841], ["O", "2i", 0.1775, 0.2069, 0.2006], ["O", "2i", 0.2969, 0.4138, 0.6141], ["O", "2i", 0.4004, 0.0666, 0.6271], ["O", "2i", 0.4896, 0.2247, 0.7718], ["N", "2i", 0.3077, 0.8987, 0.5014], ["S", "2i", 0.2956, 0.3504, 0.7522]], "relaxed_in": "r²SCAN+rVV10", "starting_structure": "a measured one from the Crystallography Open Database"}, "values": {"filled_shells": {"C 2p": {"electrons_per_atom": 2.7, "centre_eV": -4.52, "lower_mark_eV": -8.8, "upper_mark_eV": -0.8}, "H 1s": {"electrons_per_atom": 0.7, "centre_eV": -4.95, "lower_mark_eV": -9.4, "upper_mark_eV": -2.4}, "O 2p": {"electrons_per_atom": 4.6, "centre_eV": -3.67, "lower_mark_eV": -7.4, "upper_mark_eV": -0.9}, "N 2p": {"electrons_per_atom": 3.7, "centre_eV": -5.44, "lower_mark_eV": -10.0, "upper_mark_eV": -0.4}, "S 3p": {"electrons_per_atom": 1.5, "centre_eV": -7.14, "lower_mark_eV": -10.3, "upper_mark_eV": -3.6}}, "shares_within_0.3_eV_of_the_valence_band_top_percent": {"C 2p": 65, "O 2p": 20, "N 2p": 11, "H 1s": 3, "the rest": 1}, "shares_within_0.3_eV_of_the_conduction_band_bottom_percent": {"C 2p": 72, "O 2p": 22, "H 1s": 2, "S 3p": 1, "the rest": 3}, "shares_of_the_highest_filled_state_percent": {"C 2p": 75, "O 2p": 19, "H 1s": 3, "N 2p": 1, "the rest": 1}, "shares_of_the_lowest_empty_state_percent": {"C 2p": 71, "O 2p": 23, "H 1s": 2, "S 3p": 1, "the rest": 3}}, "ground_state": {"method": "r²SCAN+rVV10", "program": "our DFT code", "energy_above_hull_meV_per_atom": 240, "magnetic_order": "none"}, "notes_on_the_results": {"notes": ["What a shell has below the lowest energy that is counted, as in the 2s bands of N, O and F, is left out, so its count can be short. That limit may run through a band here, so the marks and centres of S 3p may depend on it."]}, "run_times": {"this_property": ["Our DFT code, r²SCAN+rVV10 single point with density of states (76 atoms, 36 k-points, 336-point k-mesh for the density of states): 3.9 min on 16 vCPUs (Intel Xeon)."]}}